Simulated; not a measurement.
{"formula": "BaLa2ZnO5", "space_group": "I4/mcm", "property": "relaxed structure and ground state", "method": {"name": "r²SCAN+D3", "program": "dft", "in_general": "The crystal is relaxed with density functional theory in a plane-wave PAW code, using r²SCAN+D3, with spin. That is r²SCAN, a meta-GGA functional, with the D3(BJ) correction for dispersion forces. DFT starts from a learned potential's guess (PET-MAD or PET-OMat) where that lies near the starting structure, and from the starting structure too where the guess goes far. A few collinear magnetic orders are tried wherever a moment survives, and the relaxation keeps the starting symmetry unless such an order lowers it. All this is at 0 K, for perfectly ordered crystals, without zero-point energy, spin–orbit coupling or a Hubbard U. D3 adds an attraction between pairs of atoms, whose strength goes by their elements and their numbers of neighbours. It is used with Becke–Johnson damping and without its three-body term. D4 has one, but its pair terms differ too, since they depend on charges and have other fitted numbers. In the binding between layers, chains or molecules, that difference outweighed the triples in about half of 38 crystals that we compared. For some elements the pairs' strength can change abruptly with the number of neighbours, which put steps of up to 75 meV per atom in the energies of their measured crystals as we scaled the cells. Such steps turned up with Cr, Mn, Fe, Co, Ni, Ge, Mo, Tc, Ru, Pd, In, Sn, W, Re, Tl and Pb, though seldom with some of them."}, "structure": {"cell": {"a": 6.879, "c": 11.546}, "sites": [["Ba", "4a", 0, 0, 0.25], ["La", "8h", 0.1741, 0.6741, 0], ["Zn", "4b", 0, 0.5, 0.25], ["O", "4c", 0, 0, 0], ["O", "16l", 0.1456, 0.6456, 0.3659]], "relaxed_in": "r²SCAN+D3", "starting_structure": "a measured one from the Crystallography Open Database", "before_relaxation": {"space_group": "I4/mcm", "cell": {"a": 6.91, "c": 11.598}, "sites": [["Ba", "4a", 0, 0, 0.25], ["La", "8h", 0.1737, 0.6737, 0], ["Zn", "4b", 0, 0.5, 0.25], ["O", "4c", 0, 0, 0], ["O", "16l", 0.1452, 0.6452, 0.3643]]}}, "values": {"volume_Å3_per_atom": 15.17, "density_g_per_cm3": 6.82, "formation_energy_eV_per_atom": -3.117, "band_gap_eV": 3.58, "least_direct_gap_eV": 3.89, "magnetic_order": "none"}, "measured": ["Measured at an unlisted temperature: a = 6.910 Å and c = 11.598 Å (Kaduk et al., Journal of Research of the National Institute of Standards and Technology, 1999; COD 6000290). The relaxed volume is 1.3% smaller. In the measured cell, the relaxed fractional coordinates put every atom within 0.02 Å of its measured place."], "notes_on_the_results": {"notes": ["Relaxed BaLa₂ZnO₅: space group I4/mcm, 18 atoms in the primitive cell, 15.17 Å³ per atom, 6.82 g/cm³", "Neighbours: Ba has 10 O (2 at 2.89 and 8 at 2.96 Å). La has 8 O (2 at 2.34, 2 at 2.54 and 4 at 2.70 Å). Zn has 4 O at 1.95 Å [ZnO₄ tetrahedron, angles 93 to 118°]. O1 has 4 La at 2.54 Å and 2 Ba at 2.89 Å. O2 has 1 Zn at 1.95 Å, 3 La (1 at 2.34 and 2 at 2.70 Å) and 2 Ba at 2.96 Å. The shortest La–Zn distance is 3.35 Å, La–La 3.39 Å, Ba–Zn 3.44 Å and Ba–La 3.85 Å.", "Formation energy: −3.117 eV per atom, from bcc Ba (space group Im-3m), double hcp La (space group P6_3/mmc), hcp Zn (space group P6_3/mmc) and O₂ molecules.", "Magnetism: no moments survive from a start with parallel spins.", "Band gap (r²SCAN+D3): 3.58 eV, indirect, from Γ to the zone-boundary point k = (0, 0, 1). The least direct gap is 3.89 eV, at a point near k = (0, 0, 0.47). Here k is in the reciprocal axes of the conventional cell."]}, "run_times": {"this_calculation": ["r²SCAN+D3 single point, 2 runs (18 atoms): 10 s (144 k-points) and 14 s (32 k-points, spin-polarised) on 4 vCPUs.", "r²SCAN+D3 relaxation (18 atoms, 32 k-points, 5 steps): 12 s on 4 vCPUs (AMD EPYC).", "r²SCAN+D3 single point with band energies, 3 runs (18 atoms, 32 k-points): from 7 s (bands at 12 k-points) to 16 s (bands at 42 k-points) on 4 vCPUs, summing to 30 s.", "s-dftd3, D3 dispersion energies at several volumes (18 atoms): 1 s on 4 vCPUs (AMD EPYC).", "Together these used 4.5 vCPU-minutes."]}}